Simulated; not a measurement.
{"formula": "NiF2", "space_group": "P4_2/mnm", "property": "sound speeds, the Debye temperature, and rough estimates of the thermal conductivity", "method": {"name": "Christoffel's equation for sound, starting from the crystal as relaxed in vdW-DF-cx", "program": "VASP 6.6.1", "run_in": "vdW-DF-cx", "by_quantity": ["Debye temperature, longitudinal speed of sound, transverse speed of sound: vdW-DF-cx, from the elastic constants"], "in_general": "The elastic constants, from strained cells in the ground state's own method, give the speeds and the Debye temperature. Cahill's model gives the conductivity of a glass, and Slack's formula a rough one for the crystal, with no scattering calculated and the anharmonicity guessed from Poisson's ratio. In our test on 51 measured crystals, with r²SCAN's elastic constants, Slack's was typically off by a factor of 2.6, either way. The ground state's own program gives the stresses. Our own scripts fit the elastic constants to them, and apply the published formulas."}, "structure": {"cell": {"a": 4.651, "c": 3.065}, "sites": [["Ni", "2a", 0, 0, 0], ["F", "4f", 0.3028, 0.3028, 0]], "relaxed_in": "vdW-DF-cx", "starting_structure": "a measured one from the Crystallography Open Database"}, "values": {"longitudinal_sound_speed_of_a_polycrystal_in_km/s": 5.91, "shear_sound_speed_of_a_polycrystal_in_km/s": 2.78, "Debye_mean_of_the_sound_speeds_in_km/s": 3.03, "highest_sound_speed_in_any_direction_in_km/s": 6.75, "lowest_sound_speed_in_any_direction_in_km/s": 1.44, "acoustic_impedance_of_a_polycrystal_in_MRayl": 28.6, "Debye_temperature_from_the_elastic_constants_in_K": 406, "least_lattice_thermal_conductivity_at_300_K_by_Cahill's_model_in_W/(m_K)": 1.09, "lattice_thermal_conductivity_at_300_K_by_Slack's_formula_in_W/(m_K)": 3.0}, "notes_on_the_results": {"notes": ["Sound, from the elastic constants by VASP's vdW-DF-cx: in a polycrystal 5.91 km/s lengthwise and 2.78 in shear, from a bulk modulus of 119 GPa, a shear modulus of 37.5 GPa and a density of 4.84 g/cm³. Its acoustic impedance is 28.6 MRayl.", "The three waves' speeds in km/s are 5.27, 4.45 and 2.89 along a; 6.57, 2.89 and 2.89 along c. Over all directions they range from 1.44 to 6.75.", "Debye temperature: 406 K, from a mean speed of 3.03 km/s, which is over the single crystal's directions and weights the slowest waves most.", "Cahill's model gives 1.09 W/(m K) at 300 K for the conductivity that its lattice would have as a glass, which is roughly the least that it could have.", "Slack's formula gives 3 W/(m K) at 300 K, for 6 atoms in the primitive cell and a Grüneisen parameter of 2.19, which is only guessed from Poisson's ratio, 0.36. No scattering of phonons was calculated."]}, "run_times": {"this_calculation": ["The learned potential PET-OMat, finite-difference Hessian to precondition DFT's relaxation, 5 runs (6 atoms): 12 to 16 s each on 4 vCPUs (AMD EPYC), summing to 67 s.", "VASP, vdW-DF-cx relaxation in a fixed cell for the elastic constants, 5 runs (6 atoms, 300 k-points, spin-polarised): from 62 s (2 steps) to 4.9 min (3 steps) on 16 vCPUs (AMD EPYC), summing to 16 min.", "Together these used 4.3 vCPU-hours."]}}